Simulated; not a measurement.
{"formula": "Pd8SiAs2", "space_group": "C2/m", "property": "Bader charges", "method": {"name": "r²SCAN, with Bader's analysis of the density", "program": "our DFT code", "known_error": "In our tests on over 100 crystals, our DFT code's and VASP's mean charges of an element differed by 0.01 e in the median, and by about 0.3 e at most, in perchlorates, where our DFT code's match a calculation with all the electrons."}, "notes": ["Sites are numbered by element in the order of the structure's list, and are given only where an element's atoms differ by 0.05 e or more.", "A Bader charge is not an oxidation state: in a salt it's usually smaller, and in an alloy it also counts how the atoms share the space.", "Our own script averages the atoms' charges, and gives any maximum of the density on a bond between two like atoms of a non-metal or metalloid to those atoms.", "Electrons between the atoms, as in an electride, count as an atom's unless the density has a maximum there."], "structure": {"cell": {"a": 14.4, "b": 4.105, "c": 6.012, "beta": 111.39}, "sites": [["Pd", "4i", 0.0881, 0, 0.441], ["Pd", "4i", 0.1691, 0, 0.9618], ["Pd", "4i", 0.3047, 0, 0.6986], ["Pd", "4i", 0.4698, 0, 0.1916], ["Si", "2a", 0, 0, 0], ["As", "4i", 0.3251, 0, 0.3158]], "relaxed_in": "r²SCAN", "starting_structure": "a calculated one from the Alexandria database"}, "values": {"mean_charges_e": {"Pd": -0.15, "Si": 0.88, "As": 0.15}, "charges_of_unlike_sites_e": {"Pd1": -0.17, "Pd2": -0.15, "Pd3": -0.02, "Pd4": -0.26}, "mean_basin_volumes_Å3": {"Pd": 15.8, "Si": 10.7, "As": 14.2}}, "ground_state": {"method": "r²SCAN", "program": "our DFT code", "energy_above_hull_meV_per_atom": 21, "magnetic_order": "none"}, "run_times": {"this_property": ["Our DFT code, r²SCAN single point with Bader charges (11 atoms, 560 k-points): 22 s on 16 vCPUs (AMD EPYC)."]}}